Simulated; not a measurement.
{"formula": "SrZnAs0.733Sb0.267F", "space_group": "P4/nmm", "property": "random alloy", "of": {"alloy": "SrZnAs1-xSbxF", "x": 0.267}, "method": {"name": "r²SCAN on a special quasirandom cell of 120 atoms, at 0 K and without the entropy of mixing; the gap is HSE06's without spin–orbit coupling, self-consistent on one k-point, plus what a dense mesh adds in the end members, and with degenerate band edges averaged", "program": "The DFT code, and icet 4.0 for the arrangement", "known_error": "In our tests on 150 semiconductors to which it gave 1 to 4 eV, HSE06 missed the measured gap by 0.3 eV on average, and was up to about 1 eV too narrow in ionic ones; in 15 alloys, mostly of tetrahedral semiconductors, its bowing was 0.2 eV off on average."}, "notes": ["The distances are means over each shared site's 4 nearest atoms."], "values": {"band_gap_eV": 1.23, "band_gap_with_spin_orbit_eV": 1.11, "gap_type": "direct", "valence_top_at": "Γ", "conduction_bottom_at": "Γ", "bowing_at_this_x_eV": 0.13, "end_members_gaps_in_this_structure_eV": {"SrZnAsF": 1.51, "SrZnSbF": 0.56}, "mixing_energy_meV_per_atom": 6.7, "interaction_parameter_eV_per_shared_site": 0.138, "formation_energy_eV_per_atom": -2.074, "density_g_per_cm3": 5.42, "volume_Å3_per_atom": 19.89, "volume_above_vegards_law_percent": 0.2, "mean_nearest_neighbour_distances_Å": {"Zn–As": 2.57, "Zn–Sb": 2.71}}, "structure": {"origin_choice": 2, "cell": {"a": 4.154, "c": 9.222}, "sites": [["Sr", "2c", 0.25, 0.25, 0.351], ["Zn", "2a", 0.75, 0.25, 0], [{"As": 0.733, "Sb": 0.267}, "2c", 0.25, 0.25, 0.8297], ["F", "2b", 0.75, 0.25, 0.5]], "relaxed_in": "r²SCAN", "starting_structure": "one between the relaxed SrZnAsF and SrZnSbF, both begun in the structure of SrZnAsF, which is a calculated one from the Materials Project"}, "ground_state": {"method": "r²SCAN", "program": "dft", "energy_above_hull_meV_per_atom": 7}, "notes_on_the_results": {"notes": ["The gap with spin–orbit coupling is HSE06's, less the 0.12 eV that the coupling takes from r²SCAN's gap in this cell.", "The structure is the supercell's average, in SrZnAsF's symmetry, and the atoms lie up to 0.20 Å from its sites. A learned potential took the relaxation's first steps, and DFT finished it.", "The formation energy is relative to fcc Sr (ferromagnetic in r²SCAN, unlike the real metal; the moments lower that metal by about 8 meV per Sr atom), hcp Zn, black As (not its usual form), rhombohedral Sb and F₂ molecules."]}, "run_times": {"this_property": ["r²SCAN single point, 2 runs (8 atoms): 9 s (64 k-points, spin-polarised) and 9 s (256 k-points) on 4 vCPUs (AMD EPYC).", "r²SCAN relaxation (8 atoms, 64 k-points, 6 steps): 11 s on 4 vCPUs (AMD EPYC).", "r²SCAN single point with band energies, 2 runs (8 atoms, 64 k-points): 7 s (bands at 3 k-points) and 15 s (bands at 63 k-points) on 4 vCPUs (AMD EPYC).", "The learned potential PET-MAD, first guess at the structure, which DFT may not use (8 atoms): 11 s on 4 vCPUs (AMD EPYC).", "r²SCAN single point, 7 runs (8 atoms): from 6 s (64 k-points, light settings) to 15 s (120 k-points) on 4 vCPUs (AMD EPYC), summing to 73 s.", "r²SCAN relaxation (8 atoms, 100 k-points, 5 steps): 16 s on 4 vCPUs (AMD EPYC).", "r²SCAN relaxation (120 atoms, 2×2×2 k-mesh, 5 steps): 2.5 min on 16 vCPUs (AMD EPYC).", "r²SCAN single point with band energies, 5 runs (8 atoms): from 7 s (15 k-points, bands at 1 k-point) to 18 s (128 k-points, bands at 91 k-points) on 4 vCPUs (AMD EPYC), summing to 51 s.", "r²SCAN single point with band energies (120 atoms, 1 k-point, bands at 1 k-point): 30 s on 16 vCPUs (AMD EPYC).", "The learned potential PET-MAD, relaxations of the shaken end members, with the choice of their supercell (120 atoms): 62 s on 4 vCPUs (AMD EPYC).", "HSE06 single point with band energies, 4 runs (8 atoms, bands at 1 k-point): from 13 s (15 k-points) to 17 s (147 k-points) on 16 vCPUs (AMD EPYC), summing to 60 s.", "icet and the learned potential PET-MAD, search for a special quasirandom structure, and its relaxation to start DFT from (120 atoms): 69 s on 4 vCPUs (AMD EPYC).", "r²SCAN+SOC single point with band energies, 2 runs (8 atoms, 15 k-points, bands at 1 k-point): 14 s each on 4 vCPUs (AMD EPYC).", "r²SCAN+SOC single point with band energies (120 atoms, 1 k-point, bands at 1 k-point): 2.6 min on 16 vCPUs (AMD EPYC).", "HSE06 single point with unfolded bands (120 atoms, 1 k-point, bands at 1 k-point): 38 min on 32 vCPUs (AMD EPYC).", "Together these used 23 vCPU-hours.", "Its runs, timed or not, include those on its pure end members."]}}